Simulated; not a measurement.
{"formula": "Rb2AgNbSe4", "space_group": "Fddd", "property": "Bader charges", "method": {"name": "r²SCAN+rVV10, with Bader's analysis of the density", "program": "our DFT code", "known_error": "In our tests on over 100 crystals, our DFT code's and VASP's mean charges of an element differed by 0.01 e in the median, and by about 0.3 e at most, in perchlorates, where our DFT code's match a calculation with all the electrons."}, "notes": ["A Bader charge is not an oxidation state: in a salt it's usually smaller, and in an alloy it also counts how the atoms share the space.", "Our own script averages the atoms' charges, and gives any maximum of the density on a bond between two like atoms of a non-metal or metalloid to those atoms.", "The remaining notes are on the crystal's structure and ground state.", "r²SCAN+rVV10 puts Cu's and Ag's filled d levels too high, so such a compound's gap is typically 0.6 to 1.1 eV too narrow, and can close."], "values": {"mean_charges_e": {"Rb": 0.82, "Ag": 0.21, "Nb": 1.65, "Se": -0.88}, "mean_basin_volumes_Å3": {"Rb": 29.2, "Ag": 23.0, "Nb": 15.3, "Se": 39.0}}, "structure": {"origin_choice": 2, "cell": {"a": 6.072, "b": 13.82, "c": 24.089}, "sites": [["Rb", "16g", 0.125, 0.125, 0.4435], ["Ag", "8a", 0.125, 0.125, 0.125], ["Nb", "8b", 0.125, 0.125, 0.625], ["Se", "32h", 0.0959, 0.2712, 0.9338]], "relaxed_in": "r²SCAN+rVV10", "starting_structure": "a measured one from the Crystallography Open Database"}, "ground_state": {"method": "r²SCAN+rVV10", "program": "our DFT code", "energy_above_hull_meV_per_atom": 0, "magnetic_order": "none"}, "run_times": {"this_property": ["Our DFT code, r²SCAN+rVV10 single point with Bader charges (16 atoms, 80 k-points): 19 s on 16 vCPUs (AMD EPYC)."]}}